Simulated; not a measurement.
{"formula": "Sb2S3", "space_group": "C2/m", "property": "point defect", "of": {"defect": "Mg on Sb's site", "site": ["Sb", "4i", 0.2461, 0, 0.6832]}, "method": {"name": "r²SCAN+rVV10 supercell at one k-point, searched from several starting structures in PBEsol, corrected for its size, and set against HSE06's band edges", "program": "VASP 6.6.1, with our DFT code for the band edges and the permittivity, and pydefect 0.10.1 for the correction", "known_error": "Twenty-four acceptors' levels were 0.26 eV from measured ones on average, and mostly too deep; formation energies were 0.5 eV off for Schottky and Frenkel pairs, nearly all in halides, and a like calculation of neutral oxygen vacancies was 0.8 eV off."}, "notes": ["Only the nearest neighbours are listed, so longer bonds may be left out.", "The remaining notes are on the crystal's structure and ground state.", "The gap in r²SCAN+rVV10 is typically 20 to 30% too narrow, by our tests."], "caution": "Some of these results are doubtful; see the notes after them.", "structure": {"cell": {"a": 14.374, "b": 3.793, "c": 9.482, "beta": 97.82}, "sites": [["Sb", "4i", 0.0068, 0, 0.2928], ["Sb", "4i", 0.2461, 0, 0.6832], ["S", "4i", 0.1509, 0, 0.1715], ["S", "4i", 0.3533, 0, 0.5034], ["S", "4i", 0.4301, 0, 0.1468]], "relaxed_in": "r²SCAN+rVV10", "starting_structure": "a guess, made by putting other elements into another crystal's structure, and relaxing or resizing it with learned potentials"}, "values": {"host_band_gap_eV": 1.76, "stable_charges": [0, -1], "transition_levels": [{"charges": "0/-1", "above_valence_band_eV": 0.02, "below_conduction_band_eV": 1.75, "kind": "shallow acceptor"}], "formation_energy_with_fermi_level_at_valence_band_top_eV": {"+1": 1.46, "0": 1.44, "-1": 1.46}, "formation_energy_with_fermi_level_in_mid_gap_eV": 0.57, "growth_for_these_energies": {"favours_the_defect": "most", "chemical_potentials_from_elements_at_0_K_eV": {"Mg": -3.38, "Sb": -0.46}, "in_equilibrium_with": ["solid SbS₂ (structure by analogy)", "solid MgSb₂S₄ (structure by analogy)"]}}, "ground_state": {"method": "r²SCAN+rVV10", "program": "our DFT code", "energy_above_hull_meV_per_atom": 41, "magnetic_order": "none"}, "notes_on_the_results": {"notes": ["Charges from +1 to −1 were calculated, in a supercell of 50 atoms whose images lie 9.5 Å apart. There, at one mean-value k-point, away from Γ, VASP relaxed nine defect structures with PBEsol, and then, with r²SCAN+rVV10, the best at each charge that the defect held. A relaxation stops, often at its first step in the second functional, once it is predicted to gain under 4 meV more in the first or 8 meV in the second, and that gain is counted. One that runs out of steps may have up to 50 meV left. The size correction (after Kumagai and Oba) uses a static permittivity of 7 to 92 by axis. Of two sites it is on the one that is lowest at a charge of −1, by 0.22 eV in PBEsol. Its other charges were started only there, and on another site its levels may differ.", "Aligned by the mean electrostatic potential, HSE06's valence-band top lies 0.26 eV below r²SCAN+rVV10's, and its conduction-band bottom 0.16 eV above r²SCAN+rVV10's, whose gap is 1.34 eV with the supercell's settings. These values leave out spin–orbit coupling, which narrows the ground state's gap by 0.04 eV. Unless it is said below, a deep level stays put while those edges move, so its depth changes by that edge's shift.", "The level (0/−1) is shallow: no deeper state of its hole was found by a search that began in PBEsol, and a hydrogen-like model with a calculated band mass of 0.7 free-electron masses binds it by roughly 0.017 eV. No positive state was found to be stable in the gap (though +1 misses by only 0.02 eV).", "At a charge of −1, it has 5 S at 2.43 to 2.61 Å, where Sb had 5 S at 2.45 to 2.84 Å, and lies 0.4 Å off the site.", "At a charge of +1 it or the atoms near it can rearrange, but the best such structure that was found misses being stable by 0.02 eV where it comes nearest: it has 6 S at 2.46 to 2.94 Å, where Sb had 5 S at 2.45 to 2.84 Å, and lies 0.5 Å off the site, and 2 S atoms have moved 0.7 to 0.9 Å off their sites, and two S have formed a bond of 2.08 Å.", "With the Fermi level less than 0.31 eV below the conduction-band bottom its energy is below zero, so it would form until it had pushed the Fermi level back.", "The remaining notes are on the crystal's structure and ground state.", "Started from a learned potential's guess instead, DFT relaxes the crystal into another form, with space group C2/m and 24.91 Å³ per atom, which is 13 meV per atom lower.", "The crystal lies 41 meV per atom above another structure of this formula, one from the Materials Project in space group Pnma."]}, "run_times": {"this_property": ["Our DFT code, r²SCAN single point, 2 runs (10 atoms): 8 s (40 k-points) and 14 s (144 k-points) on 4 vCPUs (AMD EPYC).", "Our DFT code, r²SCAN single point with band energies (10 atoms, 40 k-points, bands at 98 k-points): 8 s on 16 vCPUs (AMD EPYC).", "Our DFT code, r²SCAN single point with band energies, 4 runs (10 atoms): from 8 s (40 k-points, bands at 10 k-points) to 21 s (80 k-points, bands at 4 k-points) on 4 vCPUs (AMD EPYC), summing to 55 s.", "Our DFT code, HSE06 single point with band energies (10 atoms, 60 k-points, bands at 6 k-points): 2.8 min on 16 vCPUs (AMD EPYC).", "Our DFT code, r²SCAN DFPT Γ-point phonons, permittivity and Born charges with their ground state (10 atoms, 108 k-points, further k-points of its own for the field's response): 50 s on 16 vCPUs (AMD EPYC).", "Our DFT code, r²SCAN DFPT Γ-point phonons with their ground state (10 atoms, 432 k-points): 79 s on 16 vCPUs (AMD EPYC).", "pydefect, finite-size charge corrections, 8 runs: 2 to 3 s each on 4 vCPUs (AMD EPYC), summing to 23 s.", "Its runs, timed or not, include those on the perfect crystal, and any on an element, but not those behind its hull of competing phases."]}}